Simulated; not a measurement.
{"formula": "MnPa2MoO8", "space_group": "I-4m2", "property": "relaxed structure and formation energy", "method": {"name": "r²SCAN+U (U = 1.7 eV on Mn and 2.7 eV on Mo)", "program": "dft", "known_error": "On oxides and halides with a U in our tests, it missed measured formation enthalpies by 0.03 eV per atom and volumes by 1% on average."}, "notes": ["A learned potential took the relaxation's first steps, and DFT finished it. No distortion of lower symmetry was looked for, except any that an order of spins or orbitals brings, so the crystal may be unstable against one.", "The values with spin–orbit coupling rest on a further run, with no atom moved and the spins started along c. All the others leave it out. With Pa to Cm we haven't tested the coupling's effect on the formation energy against measurement, and it can differ much between functionals and between programs.", "The hull is built from a list of measured and predicted phases of these elements, in the same method. Most of those were relaxed by a learned potential and then loosely by DFT, which in a few left the potential's cell as it was.", "The energies of the metals with a U, and of O₂, F₂ and Cl₂, each have a shift that is fitted to measured formation enthalpies.", "A label such as Pa1 counts that element's sites, in the structure's order.", "The formation energy is relative to Mn's fitted energy, tetragonal Pa, Mo's fitted energy and O₂'s fitted energy.", "Our list of phases has no other structure of this formula, so none was compared.", "Few compounds of Pa have been made, so a missing competing phase is likelier than usual.", "Protactinium has no stable isotope, so this crystal is radioactive.", "The gap in r²SCAN+U may be too narrow, but a U on Mo or W can also open a gap in a crystal that is really a metal.", "r²SCAN+U can choose the wrong magnetic order, or give one to a crystal that really has none."], "caution": "Some of these results are doubtful; see the notes after them.", "structure": {"cell": {"a": 5.195, "c": 10.54}, "sites": [["Mn", "2a", 0, 0, 0], ["Pa", "2b", 0, 0, 0.5], ["Pa", "2c", 0, 0.5, 0.25], ["Mo", "2d", 0, 0.5, 0.75], ["O", "16j", 0.2408, 0.254, 0.6295]], "relaxed_in": "r²SCAN+U (U = 1.7 eV on Mn and 2.7 eV on Mo)", "before_relaxation": {"source": "a calculated one from the Alexandria database", "space_group": "I-4m2", "cell": {"a": 5.233, "c": 10.607}, "sites": [["Mn", "2a", 0, 0, 0], ["Pa", "2b", 0, 0, 0.5], ["Pa", "2c", 0, 0.5, 0.25], ["Mo", "2d", 0, 0.5, 0.75], ["O", "16j", 0.2422, 0.2527, 0.6287]]}}, "values": {"formation_energy_eV_per_atom": -3.134, "energy_above_hull_meV_per_atom": 54, "band_gap_eV": 2.08, "gap_is_direct": false, "least_direct_gap_eV": 2.29, "density_g_per_cm3": 8.65, "volume_Å3_per_atom": 11.85, "magnetic_order": "ferrimagnetic", "kind_of_order_is_decided_in_this_method": true, "net_moment_μB_per_formula_unit": 3.0, "formation_energy_with_spin_orbit_eV_per_atom": -3.15, "band_gap_with_spin_orbit_eV": 2.02, "dimensions_of_bonding": 3, "is_polar": false, "nearest_neighbours_Å": {"Mo–O": 2.19, "Pa–O": 2.27, "Mn–O": 2.3}, "neighbours": {"Mn": "8 O at 2.30 Å [MnO₈ cube]", "Pa1": "8 O at 2.27 Å [PaO₈ cube]", "Pa2": "8 O at 2.27 Å [PaO₈ cube]", "Mo": "8 O at 2.19 Å [MoO₈ cube]", "O": "1 Mo at 2.19 Å, 2 Pa at 2.27 Å and 1 Mn at 2.30 Å"}, "shortest_distances_of_other_pairs_Å": {"Mn–Pa": 3.67, "Pa–Mo": 3.67, "Mn–Mo": 3.7, "Pa–Pa": 3.7}, "lowest_mixture_of_other_formulas": [{"formula": "MnPa2O6", "space_group": "C2/c", "share_of_atoms": 0.75, "formation_energy_eV_per_atom": -3.568, "structure_is_from": "our own calculations"}, {"formula": "MoO2", "space_group": "P4_2/mnm", "share_of_atoms": 0.25, "formation_energy_eV_per_atom": -2.052, "structure_is_from": "the Materials Project"}], "energy_above_that_mixture_meV_per_atom": 54}, "notes_on_the_results": {"notes": ["Through its 8 O, Mn shares edges with 8 Pa and 4 Mo. Through its 8 O, each Pa shares edges with 4 Mn, 4 Pa and 4 Mo. Through its 8 O, Mo shares edges with 4 Mn and 8 Pa.", "Occupations of the d shells' natural orbitals, out of 1 for each spin, with U = 1.7 eV on Mn and 2.7 eV on Mo: Mn, majority 1.00 × 2, 0.99 × 3 and minority 0.07 × 2, 0.06, 0.02 × 2; Mo, majority 0.99, 0.98, 0.33 × 2, 0.32 and minority 0.28 × 3, 0.11 × 2.", "The electrons with a U may settle in several states, and this is the lowest that a search found in this cell.", "The band gap runs from the top of the valence bands at the zone-boundary point k = (0, 0, 1) in the majority spin to the bottom of the conduction bands at a point near k = (0.47, 0, 0.1) in the other. The least direct gap within one spin lies at the zone-boundary point k = (0.5, 0, 0.5). Here k is in the reciprocal axes of the conventional cell."]}, "run_times": {"relaxation_and_ground_state": ["The learned potential PET-OMat, first guess at the structure, which DFT may not use (12 atoms): 10 s on 4 vCPUs (AMD EPYC).", "r²SCAN+U single point, 15 runs (spin-polarised): from 27 s (12 atoms, 32 k-points, light settings) to 2.6 min (24 atoms, 32 k-points, light settings) on 4 vCPUs (Intel Xeon), summing to 19 min.", "r²SCAN+U single point (24 atoms, 128 k-points, spin-polarised): 43 s on 16 vCPUs (AMD EPYC).", "r²SCAN+U search for the lowest filling of the orbitals, 2 runs (12 atoms, 16 k-points, spin-polarised, light settings): 19 to 38 s each on 4 vCPUs (Intel Xeon).", "r²SCAN+U relaxation (12 atoms, 75 k-points, spin-polarised, 6 steps): 2.7 min on 4 vCPUs (Intel Xeon).", "r²SCAN+U single point with band energies (12 atoms, 256 k-points, bands at 56 k-points, spin-polarised): 17 s on 16 vCPUs (AMD EPYC).", "r²SCAN+U single point with band energies, 3 runs (12 atoms, spin-polarised): from 66 s (75 k-points, bands at 16 k-points) to 2.2 min (256 k-points, bands at 12 k-points) on 4 vCPUs (Intel Xeon), summing to 5.5 min.", "r²SCAN+U+SOC single point with band energies (12 atoms, 75 k-points, bands at 16 k-points): 56 s on 16 vCPUs (Intel Xeon).", "Together these used 2.4 vCPU-hours."]}}